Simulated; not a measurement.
{"formula": "CaYRu2In4", "space_group": "Amm2", "property": "relaxed structure and formation energy", "method": {"name": "r²SCAN", "program": "dft", "known_error": "On alloys and other crystals with few anions or none in our tests, it missed measured formation enthalpies by 0.05 eV per atom and volumes by 1.5% on average. Its competing phases and elements may have used any of our builds. Put on one zero, their energies agreed within 0.13 meV per atom in nine of ten, but about one magnetic run in fifty ended in another state."}, "notes": ["A learned potential took the relaxation's first steps, and DFT finished it. No distortion of lower symmetry was looked for, except any that an order of spins or orbitals brings, so the crystal may be unstable against one.", "The hull is built from a list of measured and predicted phases of these elements, in the same method. Most of those were relaxed by a learned potential and then loosely by DFT, which in a few left the potential's cell as it was.", "In our tests the cohesive energies of 22 transition metals missed by 0.4 eV per atom on average, and a compound carries its elements' errors in proportion.", "The states at the Fermi level are averaged over about 0.1 eV.", "A label such as Ru1 counts that element's sites, in the structure's order.", "Our list of phases has no other structure of this formula, so none was compared.", "The calculation leaves out spin–orbit coupling, which is strong on Ru, and can change or remove the moments, and with them the order and any gap."], "caution": "Some of these results are doubtful; see the notes after them.", "structure": {"cell": {"a": 8.588, "b": 3.94, "c": 10.377}, "sites": [["Ca", "2a", 0, 0, 0], ["Y", "2b", 0.5, 0, 0.1317], ["Ru", "2a", 0, 0, 0.28], ["Ru", "2b", 0.5, 0, 0.8409], ["In", "4c", 0.2052, 0, 0.7088], ["In", "4c", 0.2932, 0, 0.4157]], "relaxed_in": "r²SCAN", "before_relaxation": {"source": "a calculated one from the Open Quantum Materials Database", "space_group": "Amm2", "cell": {"a": 8.013, "b": 4.256, "c": 10.428}, "sites": [["Ca", "2a", 0, 0, 0], ["Y", "2b", 0.5, 0, 0.1332], ["Ru", "2a", 0, 0, 0.2818], ["Ru", "2b", 0.5, 0, 0.8478], ["In", "4c", 0.1987, 0, 0.7092], ["In", "4c", 0.2981, 0, 0.4212]]}}, "values": {"formation_energy_eV_per_atom": -0.35, "energy_above_hull_meV_per_atom": 101, "cohesive_energy_eV_per_atom": 3.9, "band_gap_eV": 0.0, "states_at_fermi_level_per_eV_per_atom": 0.42, "unenhanced_sommerfeld_coefficient_mJ_per_K2_per_mol_of_atoms": 0.98, "density_g_per_cm3": 7.48, "volume_Å3_per_atom": 21.94, "magnetic_order": "ferromagnetic", "kind_of_order_is_decided_in_this_method": false, "net_moment_μB_per_formula_unit": 0.19, "dimensions_of_bonding": 3, "is_polar": true, "nearest_neighbours_Å": {"Ru–In": 2.74, "Ca–Ru": 2.91, "Y–Ru": 2.93}, "neighbours": {"Ca": "3 Ru (1 at 2.91 and 2 at 3.02 Å) and 10 In (4 at 3.31, 4 at 3.42 and 2 at 3.50 Å)", "Y": "3 Ru (2 at 2.93 and 1 at 3.02 Å) and 10 In (4 at 3.31, 2 at 3.44 and 4 at 3.47 Å)", "Ru1": "6 In (4 at 2.74 and 2 at 2.89 Å) and 3 Ca (1 at 2.91 and 2 at 3.02 Å)", "Ru2": "6 In (4 at 2.76 and 2 at 2.88 Å) and 3 Y (2 at 2.93 and 1 at 3.02 Å)", "In1": "3 Ru (2 at 2.74 and 1 at 2.88 Å), 3 In (2 at 3.01 and 1 at 3.13 Å), 2 Y at 3.31 Å and 3 Ca (2 at 3.42 and 1 at 3.50 Å)", "In2": "3 Ru (2 at 2.76 and 1 at 2.89 Å), 3 In (2 at 3.01 and 1 at 3.13 Å), 2 Ca at 3.31 Å and 3 Y (1 at 3.44 and 2 at 3.47 Å)"}, "shortest_distances_of_other_pairs_Å": {"Ca–Ca": 3.94, "Y–Y": 3.94, "Ru–Ru": 3.94}, "lowest_mixture_of_other_formulas": [{"formula": "CaIn2", "space_group": "P6_3/mmc", "share_of_atoms": 0.375, "formation_energy_eV_per_atom": -0.594, "structure_is_from": "the Materials Project"}, {"formula": "Y3RuIn5", "space_group": "P-62m", "share_of_atoms": 0.338, "formation_energy_eV_per_atom": -0.573, "structure_is_by_analogy": true}, {"formula": "Ru", "share_of_atoms": 0.2}, {"formula": "YRuIn5", "space_group": "P4/mmm", "share_of_atoms": 0.087, "formation_energy_eV_per_atom": -0.4, "structure_is_from": "Alexandria"}], "energy_above_that_mixture_meV_per_atom": 101}, "notes_on_the_results": {"notes": ["The formation energy is relative to fcc Ca, hcp Y (ferromagnetic in r²SCAN, unlike the real metal; the moments lower that metal by about 40 meV per Y atom), hcp Ru and tetragonal In.", "The magnetic order is undecided, since the lowest states are too close to rank with confidence. DFT often gives a metal weak moments that the real one lacks, so this one's may not be real."]}, "run_times": {"relaxation_and_ground_state": ["The learned potential PET-MAD, first guess at the structure, which DFT may not use (8 atoms): 12 s on 4 vCPUs (AMD EPYC).", "r²SCAN single point, 9 runs (8 atoms): from 7 s (192 k-points, light settings) to 40 s (600 k-points) on 4 vCPUs, summing to 3.2 min.", "r²SCAN single point, 10 runs (spin-polarised): from 15 s (16 atoms, 96 k-points, light settings) to 61 s (16 atoms, 288 k-points) on 16 vCPUs, summing to 4.5 min.", "r²SCAN relaxation, 4 runs (8 atoms): from 11 s (240 k-points, 3 steps) to 29 s (240 k-points, spin-polarised, 6 steps) on 16 vCPUs (AMD EPYC), summing to 84 s.", "r²SCAN single point, 3 runs (spin-polarised, light settings): from 51 s (16 atoms, 96 k-points) to 3.2 min (32 atoms, 60 k-points) on 16 vCPUs, summing to 5.1 min.", "r²SCAN single point with band energies (8 atoms, 576 k-points, bands at 242 k-points, spin-polarised): 45 s on 16 vCPUs (AMD EPYC).", "Together these used 3.4 vCPU-hours."]}}